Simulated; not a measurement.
{"property": "capture of carriers at a defect's level", "host": "α-quartz SiO₂", "formula": "SiO2", "space_group": "P3_221", "defect": "Tc on a site of Si", "symbol": "Tc_Si", "level": "(-1/-2)", "series": ["Capture at the levels of Tc_Si in α-quartz SiO₂", "Capture at the (-1/-2) level of Tc_Si in α-quartz SiO₂, alone and with a neighbouring defect", "Capture at the (-1/-2) level of defects on a site of Si in α-quartz SiO₂", "Capture at the (-1/-2) level of Tc on a cation's site, in several hosts"], "method": "Every value is calculated by DFT, and not measured, in our plane-wave PAW DFT code. Each is under its method's name: the screened hybrid HSE06; DD-r²SCAN, which is r²SCAN with a share of 1/ε∞ = 0.417 of unscreened exact exchange; the middle-range hybrid HISS; or plain r²SCAN, whose gap is too narrow. The cell has 144 sites, on r²SCAN's lattice, with one mean-value k-point and smooth cutoffs centred on 510 eV (HSE06 and HISS) and 540 eV (DD-r²SCAN and r²SCAN). Each charge's start came from a search of many sites, shapes and spins in r²SCAN and HSE06. HSE06 relaxed those starts. To find two states that a downhill path joins, one charge's structure is then given the other charge and relaxed. Each method relaxed both states at those spins, and followed each along the line through the minima, with closed shells kept unpolarised. Lower electronic states were searched for at both minima's structures, and not at the other points. The points take a looser SCF tolerance than the default, which moved a test's energy by under 0.2 meV. Where the carrier leaves its orbital on the defect, the difference of the two curves is extended as a straight line. Levels have Kumagai and Oba's correction (Phys. Rev. B 89, 195205), and count from that method's own band edges. The ions beyond the cell are added, as a second vibration that a point charge displaces, to the relaxation energies, Huang–Rhys factors, light, barriers and cross-sections. Cross-sections follow Alkauskas, Yan and Van de Walle (Phys. Rev. B 90, 075202), on each method's anharmonic curves. All take HSE06's electron–phonon coupling with the bands within 26 meV of the edge, uncorrected for the cell's charge, and a point charge's Sommerfeld factor at HSE06's harmonic mean mass. That analysis is by our own code. There is no spin–orbit coupling, dispersion term, vibrational entropy or narrowing of the gap by vibrations.", "lab_check": {"result": "This kind missed most of the marks that were set before it was compared with measurements. Only its levels passed. The figures are HSE06's, mostly for Si, Ge and GaN, and no gate oxide or silicon nitride was checked.", "levels": "Passed in HSE06 and DD-r²SCAN, and missed in the other two. 55 of 57 were found, and missed by 0.13 eV on average (10% of the gap), and by up to 0.67. DD-r²SCAN's missed by 0.13, HISS's by 0.18 and r²SCAN's by 0.28. Differences within a host missed by 0.14 eV, which is 90% of their mean size, though those over 0.2 eV had the right sign in 93% of pairs. The only three in oxides (Ga₂O₃ and ZnO) were all about 0.4 eV too shallow (34 to 71% of their depth). HSE06's gaps of GaN and AlN are 8% too narrow, and the other hybrids' 5 to 16% too wide. Oxides' gaps may be further off.", "relaxation_energies": "Missed. 20 were too large by 0.17 eV on average (53% of the measured mean), as an offset and not a factor, and the other hybrids' were larger still. In GaN about 0.07 eV of that comes from how the measured ones are defined. Changes within a host were good to 28%, and those over 0.1 eV had the right sign in 96% of pairs. Ten phonon energies were 37% too low, largely as they leave out the ions beyond the cell.", "light": "Missed. All 16 energies were too low, by 0.45 eV on average (17%; DD-r²SCAN's missed by 12% and HISS's by 11%) and by up to 1.3 in ZnO, though changes over 0.2 eV within a host all had the right sign. Ten widths in GaN were within 11% on average, but their order was unreliable.", "cross_sections": "Missed badly. 30 of 44 got a value. The 16 that release under three times their relaxation energy were off by a median factor of 10, and by up to 10⁵. The other 14 were off by a median factor of about 6,000, and by up to 10¹⁰ or more, nearly all too low, as were all 7 at attractive centres.", "barriers": "Missed. The cross-sections' own had a value for only 11, which missed by 0.02 eV on average, or as much as their size. Of the 16 classical barriers on the curves, 8 were under 0.1 eV, and the rest were 0.12 to 2.3 eV. So a high barrier or a small cross-section here doesn't show that the real capture is slow."}, "known_error": "A random sample, of 69 levels of 25 defects, was repeated in HSE06 in a cell about twice as large, at one k-point. In gaps over 2 eV the levels moved by 0.3% of the gap on average, the relaxation energies by 1.5% of their mean and the barriers by 5% of theirs. In narrower gaps those were 1.3%, 7% and 27%, the last mostly in a few cases. Cross-sections typically moved under twofold, but at worst by over 10⁵ (in Ge). By the later, fuller set of those repeats, about one in nine distances between the minima, and one in seven Huang–Rhys factors, moved by 10% or more. Searching 26 crossings in all coordinates changed their barriers by about 20% of their mean, and lowered 5 by over 0.1 eV. In a small cell, VASP's HSE06 repeated 172 sums of the two relaxation energies to 0.3% of their mean in the wider gaps, and to 0.5% in the narrower. In one more it ended in another electronic state, and was 55% higher. A barrier that rests on an extended curve is rough. Searching 47 defects again, with three times the random moves, found a state that was over 0.1 eV lower at 5 of their 154 stable charges (3%), all in oxides.", "definitions": "Q is the mass-weighted distance along the straight line from the higher charge's minimum (x = 0) to the lower's (x = 1). A charge's relaxation energy is its energy at the other's structure above its own minimum. Its phonon energy is from the cell's curvature along Q about that minimum, and its Huang–Rhys factor counts the phonons in its relaxation. A barrier on the curves is the least classical energy at which the two states meet, with the carrier at its band's edge. Tunnelling or a crossing off the line can make a real activation energy far lower, and a repulsive centre's field adds to it. Marcus's is (released − λ)²/4λ, for the mean relaxation energy λ, where the two are within twofold. A capture is inverted if it releases more than the final charge's relaxation energy. Light's energies are vertical ones, between the level and that band's edge. They're given where they lie in the gap and both charges keep the carrier on the defect, and don't show that it glows. A width is at half height, for a Gaussian. It takes one vibration along the line for all those in the cell, and so is narrower than they would give wherever soft and stiff ones both take part. A cross-section is for direct capture by many phonons alone, into one final structure, and is the coefficient over √(3kT/m), with the density-of-states mass. It leaves out capture through excited or hydrogen-like states, other vibrations, Auger capture and light, so a real one can be far larger. The carrier is taken to be in its band, though many oxides trap holes by themselves. A host's atom between the sites, with an empty site beside it, has sometimes just swung aside by about 1 Å, with its bonds whole. A small v is a vacancy.", "notes_with_values_in_HSE06_unless_they_name_another_method": ["Some of these results are doubtful; see the notes after them."], "band_gap_eV": {"HSE06": 7.82, "DD-r²SCAN": 10.58, "HISS": 8.97, "r²SCAN": 6.61}, "level_above_valence_band_eV": {"HSE06": 7.16, "DD-r²SCAN": 9.01, "HISS": 7.96, "r²SCAN": 6.21}, "distance_between_the_minima_u½Å": {"HSE06": 3.46, "DD-r²SCAN": 3.37, "HISS": 3.3, "r²SCAN": 3.58}, "longest_move_of_an_atom_Å": {"HSE06": 0.39, "DD-r²SCAN": 0.35, "HISS": 0.36, "r²SCAN": 0.41}, "part_of_each_relaxation_energy_from_ions_beyond_the_cell_eV": 0.33, "states": [{"charge": -1, "net_spin_μB": 4, "structure_in_HSE06": "One Tc lies on a 4-fold site of Si, with 4 O at 1.97 to 1.98 Å.", "relaxation_energy_eV": {"HSE06": 1.07, "DD-r²SCAN": 1.08, "HISS": 1.07, "r²SCAN": 1.07}, "phonon_energy_meV": {"HSE06": 22, "DD-r²SCAN": 23, "HISS": 23, "r²SCAN": 22}, "Huang_Rhys_factor": {"HSE06": 36.0, "DD-r²SCAN": 35.0, "HISS": 34.0, "r²SCAN": 37.0}}, {"charge": -2, "net_spin_μB": 3, "structure_in_HSE06": "One O lies between the sites, with 1 Si at 1.57 Å and 1 Tc at 2.01 Å. One Tc lies on a 4-fold site of Si, with 4 O at 2.01 to 2.03 Å. A 2-fold site of O is empty, 1.03 Å from the O and 1.58 Å from the Tc. Those two atoms are 2.01 Å apart.", "relaxation_energy_eV": {"HSE06": 1.09, "DD-r²SCAN": 1.14, "HISS": 1.11, "r²SCAN": 1.06}, "phonon_energy_meV": {"HSE06": 24, "DD-r²SCAN": 26, "HISS": 26, "r²SCAN": 24}, "Huang_Rhys_factor": {"HSE06": 34.0, "DD-r²SCAN": 34.0, "HISS": 33.0, "r²SCAN": 34.0}}], "electron_capture": {"reaction": "Tc_Si(-1) + e⁻ → Tc_Si(-2)", "centre": "repulsive", "energy_released_eV": {"HSE06": 0.66, "DD-r²SCAN": 1.57, "HISS": 1.01, "r²SCAN": 0.4}, "barrier_on_the_curves_eV": {"HSE06": 0.04, "DD-r²SCAN": 0.04, "HISS": 0.0}, "Marcus's_barrier_eV": {"HSE06": 0.04, "DD-r²SCAN": 0.05, "HISS": 0.0, "r²SCAN": 0.11}, "emitted_light_eV": {"DD-r²SCAN": 0.43}, "absorbed_light_that_frees_the_carrier_eV": {"HSE06": 1.73, "DD-r²SCAN": 2.65, "HISS": 2.08, "r²SCAN": 1.47}, "doubts_on_the_cross_section": "With the coupling at Tc_Si(-1) instead, HSE06 gives 1.3e-20 cm². A point charge overstates the repulsion of so heavy or weakly screened a carrier.", "direct_multiphonon_cross_section_at_300_K_cm²": {"HSE06": 1.4e-19, "DD-r²SCAN": 2.2e-19, "HISS": 4.7e-19, "r²SCAN": 1.3e-20}, "its_range_among_the_hybrids_in_decades": 0.5, "in_HSE06": {"coupling_eV_per_u½Å": 0.03, "coupling_taken_at": "Tc_Si(-2)", "Sommerfeld_factor_at_300_K": 3.5e-05, "coefficient_at_300_K_cm³_per_s": 2.3e-12, "cross_section_cm²": {"150 K": 5.2e-21, "450 K": 6.2e-19}, "its_activation_energy_near_300_K_eV": 0.11}}, "hole_capture": {"reaction": "Tc_Si(-2) + h⁺ → Tc_Si(-1)", "centre": "attractive", "energy_released_eV": {"HSE06": 7.16, "DD-r²SCAN": 9.01, "HISS": 7.96, "r²SCAN": 6.21}, "barrier_on_the_curves_eV": {"HSE06": "over 2.5", "DD-r²SCAN": "over 2.5", "HISS": "over 2.5", "r²SCAN": "over 2.5"}, "Marcus's_barrier_eV": {"HSE06": "over 2.5", "DD-r²SCAN": "over 2.5", "HISS": "over 2.5", "r²SCAN": "over 2.5"}, "emitted_light_eV": {"HSE06": 6.09, "DD-r²SCAN": 7.93, "HISS": 6.89, "r²SCAN": 5.14}, "its_width_at_0_K_eV": {"HSE06": 0.57, "DD-r²SCAN": 0.57, "HISS": 0.57, "r²SCAN": 0.56}, "absorbed_light_that_frees_the_carrier_eV": {"DD-r²SCAN": 10.15}, "doubts_on_the_cross_section": "In HSE06 the capture releases over three times its relaxation energy, where one vibration gives far too little, and other routes usually take over. An attractive centre often captures much faster through its hydrogen-like states.", "direct_multiphonon_cross_section_at_300_K_cm²": {"HSE06": "under 1e-24", "DD-r²SCAN": "under 1e-24", "HISS": "under 1e-24", "r²SCAN": "under 1e-24"}, "in_HSE06": {"coupling_eV_per_u½Å": 0.018, "coupling_taken_at": "Tc_Si(-1)", "Sommerfeld_factor_at_300_K": 130.0}}, "agreement_between_methods": {"the_level_lies": {"in the gap's upper half": "HSE06, DD-r²SCAN, HISS and r²SCAN"}, "the_lower_barrier_on_the_curves_is": {"the electron's": "HSE06, DD-r²SCAN, HISS and r²SCAN"}, "the_electron's_capture_is": {"not inverted": "HSE06, HISS and r²SCAN", "inverted": "DD-r²SCAN"}, "the_hole's_capture_is": {"inverted": "HSE06, DD-r²SCAN, HISS and r²SCAN"}, "range_of_λ_among_the_hybrids_as_percent_of_its_mean": 2}, "atoms_in_HSE06": {"orbital_that_takes_the_carrier": "By Löwdin's projections at x = 0.5 and one k-point, which can make like atoms differ, it has 86% on Tc1 (mostly d), and 0% on the half of the atoms that is furthest from the defect.", "bonds_and_near_distances_that_change_most_Å_from_-1_to_-2": ["O2–Tc1 1.967 → 2.018", "O3–Tc1 1.978 → 2.028", "O1–Tc1 1.966 → 2.009", "O4–Tc1 1.980 → 2.022", "O7–Si1 1.611 → 1.635", "O6–Si2 1.611 → 1.630"], "columns": "atom | place at x = 0, in Å from the defect's middle | move to x = 1, in Å | moments at x = 0 and 1, in μB | Bader charges likewise", "nearest_atoms": ["Tc1 | 0.00 0.00 0.00 | -0.02 -0.07 -0.05 | 3.22 2.53 | 1.82 1.29", "O1 | -0.12 1.60 -1.14 | 0.21 -0.19 -0.27 | 0.16 0.10 | -1.48 -1.52", "O2 | 1.51 0.70 1.05 | -0.16 0.10 0.11 | 0.16 0.10 | -1.47 -1.53", "O3 | -1.00 -0.91 1.44 | 0.04 -0.16 0.00 | 0.15 0.09 | -1.48 -1.53", "O4 | -0.31 -1.39 -1.38 | -0.22 -0.09 -0.03 | 0.15 0.10 | -1.48 -1.53", "Si1 | 0.81 -2.41 -1.82 | -0.08 0.06 0.07 | 0.03 0.01 | 3.33 3.31", "Si2 | -2.45 -0.49 1.91 | 0.07 -0.04 -0.05 | 0.03 0.01 | 3.33 3.32", "O5 | -2.38 3.04 -1.15 | 0.17 -0.13 0.13 | 0.00 0.00 | -1.68 -1.69", "O6 | -3.15 -1.79 2.55 | 0.01 0.02 0.03 | 0.00 0.00 | -1.68 -1.68", "O7 | 0.10 -3.72 -2.42 | 0.05 -0.01 0.03 | 0.00 0.00 | -1.68 -1.68"]}, "curves_in_HSE06": {"columns": "x | Q in u½Å | the cell's energy in eV above its own minimum, of Tc_Si(-1) | of Tc_Si(-2). Brackets mark a point that the curve leaves out, as one charge's electrons are changing their state there or before it, and a dash one that wasn't obtained.", "points": ["-1.80 | -6.24 | 2.606 | –", "-1.35 | -4.67 | 1.416 | –", "-0.90 | -3.12 | 0.611 | (2.385)", "-0.44 | -1.52 | 0.142 | 1.502", "0.00 | 0.00 | 0.000 | 0.760", "0.25 | 0.87 | 0.045 | 0.439", "0.50 | 1.73 | 0.181 | 0.201", "0.75 | 2.60 | 0.411 | 0.052", "1.00 | 3.46 | 0.740 | 0.000", "1.41 | 4.90 | 1.525 | 0.156", "1.80 | 6.25 | 2.573 | 0.621", "2.18 | 7.56 | 3.924 | 1.419", "2.57 | 8.89 | 5.659 | 2.618"]}, "host_crystal": {"primitive_cell_Å": ["4.9192 0.0000 0.0000", "-2.4596 4.2602 0.0000", "0.0000 0.0000 5.4160"], "supercell_matrix": [[-2, 1, 0], [-2, -3, 0], [2, 1, 2]], "nearest_image_Å": 13, "means_over_directions_in_r²SCAN": {"optical_permittivity": 2.4, "static_permittivity": 4.5, "mean_longitudinal_optical_phonon_meV": 124}, "masses_of_one_band_and_valley_in_HSE06": {"electron": {"density_of_states": 0.49, "harmonic_mean": 0.49}, "hole": {"density_of_states": 4.2, "harmonic_mean": 3.0}}}, "notes_on_the_results": {"notes_with_values_in_HSE06_unless_they_name_another_method": ["A level that involves a strongly relaxed state can depend on the cell. "]}, "run_times": ["HSE06 relaxation and search for lower electronic states in our DFT code, 3 runs (144 atoms): 23 to 27 s each on one H100.", "HSE06 in our DFT code: both charges' relaxations, the points of both curves, and the searches for lower electronic states (144 atoms): 159 s on one H100.", "HSE06 relaxation of the perfect supercell, and band edges in the primitive cell, in our DFT code (144 atoms): 15 s on one H200.", "HSE06 electron–phonon couplings with the band edges in our DFT code (144 atoms): 142 s on one H100.", "DD-r²SCAN in our DFT code: both charges' relaxations, the points of both curves, and the searches for lower electronic states (144 atoms): 306 s on one H100.", "DD-r²SCAN relaxation of the perfect supercell, and band edges in the primitive cell, in our DFT code (144 atoms): 14 s on one H200.", "HISS in our DFT code: both charges' relaxations, the points of both curves, and the searches for lower electronic states (144 atoms): 236 s on one H100.", "HISS relaxation of the perfect supercell, and band edges in the primitive cell, in our DFT code (144 atoms): 24 s on one H200.", "r²SCAN in our DFT code: both charges' relaxations, the points of both curves, and the searches for lower electronic states (144 atoms): 738 s on 32 vCPUs (AMD EPYC 9755).", "r²SCAN relaxation of the perfect supercell, and band edges in the primitive cell, in our DFT code (144 atoms): 10 s on 32 vCPUs (AMD EPYC)."]}